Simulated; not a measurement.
{"formula": "SrMg2WN4", "space_group": "Pmn2_1", "property": "dielectric response", "method": {"name": "r²SCAN perturbation theory, at 0 K", "program": "dft", "known_error": "In our tests against measurements, in r²SCAN, electronic permittivities under 5, in transition metals' compounds, were typically 10% off (4 crystals), and static ones under 20 were 4% off (85, mostly measured at room temperature)."}, "notes": ["The indices and the reflectance, at normal incidence, hold well below the gap and above the vibrations, and the polarisability is by Clausius and Mossotti's relation. A single permittivity is a mean over directions, and the single index and the reflectance follow from the mean electronic permittivity. The principal indices are listed lowest first, and the birefringence is their spread.", "Tensors have x along a and y in the plane of a and b, and a Born tensor is that of the atom at its site's listed position, with a row for each direction of the field. An element's sites are numbered in the structure's order.", "The listed frequencies are harmonic, at Γ and transverse, with each degenerate set given once. Stability away from Γ wasn't calculated.", "The static permittivity is for a cell that keeps its shape, so it leaves out any part from a piezoelectric strain.", "The values leave out spin–orbit coupling.", "The remaining notes are on the crystal's structure and ground state.", "The gap in r²SCAN is typically 20 to 30% too narrow, by our tests."], "caution": "Some of these results are doubtful; see the notes after them.", "values": {"static_permittivity": 9.89, "electronic_permittivity": 4.71, "ionic_permittivity": 5.19, "refractive_index": 2.17, "principal_refractive_indices": [2.146, 2.177, 2.184], "birefringence": 0.037, "reflectance_below_the_gap": 0.136, "electronic_polarisability_Å3_per_formula_unit": 15.5, "static_permittivity_tensor": [[9.31, 0, 0], [0, 10.1, 0], [0, 0, 10.2]], "electronic_permittivity_tensor": [[4.77, 0, 0], [0, 4.61, 0], [0, 0, 4.74]], "born_charges_e": [{"site": "Sr", "mean": 2.46, "tensor": [[2.76, 0, 0], [0, 2.23, -0.14], [0, -0.22, 2.4]]}, {"site": "Mg", "mean": 2.13, "tensor": [[2.03, -0.24, -0.27], [0.22, 2.23, 0.16], [0.38, -0.17, 2.12]]}, {"site": "W", "mean": 3.05, "tensor": [[3.15, 0, 0], [0, 2.81, -0.25], [0, -0.28, 3.2]]}, {"site": "N1", "mean": -2.34, "tensor": [[-1.49, 0, 0], [0, -3.77, -0.38], [0, -0.31, -1.77]]}, {"site": "N2", "mean": -2.38, "tensor": [[-1.46, 0, 0], [0, -1.56, -0.26], [0, -0.25, -4.11]]}, {"site": "N3", "mean": -2.53, "tensor": [[-3.51, 1.03, -0.88], [0.73, -2.09, 0.33], [-0.94, 0.44, -1.98]]}], "infrared_active_frequencies_cm-1": [106, 118, 133, 136, 152, 160, 170, 255, 257, 260, 269, 286, 312, 318, 321, 337, 359, 364, 389, 405, 409, 422, 460, 474, 482, 511, 513, 514, 701, 724, 735, 757, 770, 919, 928], "permittivity_that_each_adds": [0.0, 0.03, 0.06, 0.21, 0.45, 0.57, 0.25, 0.02, 0.0, 0.14, 0.35, 0.19, 0.07, 0.09, 0.09, 0.0, 0.16, 0.04, 0.02, 0.06, 0.09, 0.09, 0.11, 0.13, 0.28, 0.15, 0.08, 0.2, 0.0, 0.45, 0.26, 0.49, 0.03, 0.0, 0.01], "other_optical_frequencies_cm-1": [97, 180, 184, 249, 305, 361, 408, 479, 525, 809], "highest_polar_longitudinal_frequency_cm-1": 935}, "structure": {"cell": {"a": 7.481, "b": 5.738, "c": 5.477}, "sites": [["Sr", "2a", 0, 0.1852, 0], ["Mg", "4b", 0.2472, 0.3285, 0.4843], ["W", "2a", 0, 0.804, 0.477], ["N", "2a", 0, 0.1317, 0.5234], ["N", "2a", 0, 0.7573, 0.139], ["N", "4b", 0.2014, 0.6643, 0.6108]], "relaxed_in": "r²SCAN", "starting_structure": "a calculated one from the Alexandria database"}, "ground_state": {"method": "r²SCAN", "program": "dft", "energy_above_hull_meV_per_atom": 23, "magnetic_order": "none"}, "notes_on_the_results": {"notes": ["The k-mesh may be coarse for the vibrations. It wasn't refined further, since a small error in their forces would change the static permittivity by under 4%.", "Of the 5.19 that the ions add to the mean permittivity, 0.57 comes from the vibration at 160 cm⁻¹ (kinetic energy 70% Sr and 24% W), 0.49 from that at 757 cm⁻¹ (92% N) and 0.45 from that at 152 cm⁻¹ (53% Sr and 39% W). The lowest vibration that adds 0.1 or more is at 136 cm⁻¹ (48% Sr and 39% W), and adds 0.21. The polar vibrations' mean frequency, weighted by what each adds and taken over inverse squares, is 247 cm⁻¹. That leaves out those under 136 cm⁻¹, which together add only 0.09.", "The lowest optical vibration's kinetic energy is 54% Sr, 31% W and 15% N, and the highest one's 98% N."]}, "run_times": {"this_property": ["r²SCAN DFPT Γ-point phonons, permittivity and Born charges with their ground state (16 atoms, 36 k-points, further k-points of its own for the field's response): 41 s on 16 vCPUs (AMD EPYC)."]}}